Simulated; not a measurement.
{"formula": "MgInGa", "space_group": "Amm2", "property": "electric field gradients and quadrupole couplings", "method": {"name": "r²SCAN", "program": "dft", "known_error": "In our tests on 74 crystals, 83 quadrupole couplings of various elements lay typically 10% from the measured ones, and within 25% four times in five, though small ones can be far off."}, "notes": ["The gradients are for atoms at rest. Vzz is the tensor's principal value of largest size. A coupling is the size of eQVzz/h, for the isotope's tabulated quadrupole moment Q (Stone, IAEA, INDC(NDS)-0833, 2021). A site's number counts its element's sites in the structure's order.", "Spin–orbit coupling is left out, which can move the gradients at and beside In. In our tests it moved some heavy elements' by next to nothing, and Bi's in Bi₂Se₃ by over half."], "caution": "Some of these results are doubtful; see the notes after them.", "structure": {"cell": {"a": 4.237, "b": 4.507, "c": 13.206}, "sites": [["Mg", "2a", 0, 0, 0], ["Mg", "2a", 0, 0, 0.3224], ["In", "2a", 0, 0, 0.6535], ["In", "2b", 0.5, 0, 0.8322], ["Ga", "2b", 0.5, 0, 0.1577], ["Ga", "2b", 0.5, 0, 0.4876]], "relaxed_in": "r²SCAN", "starting_structure": "a calculated one from the Alexandria database"}, "values": {"sites": {"Mg1": {"Vzz_1e21_V_per_m2": -0.25, "asymmetry": 0.09, "isotope": "25Mg", "quadrupole_coupling_size_MHz": 1.2, "highest_NQR_line_MHz": 0.359}, "Mg2": {"Vzz_1e21_V_per_m2": -0.02}, "In1": {"Vzz_1e21_V_per_m2": 2.99, "asymmetry": 0.72, "isotope": "115In", "quadrupole_coupling_size_MHz": 55.8, "highest_NQR_line_MHz": 8.91}, "In2": {"Vzz_1e21_V_per_m2": 3.55, "asymmetry": 0.71, "isotope": "115In", "quadrupole_coupling_size_MHz": 66.3, "highest_NQR_line_MHz": 10.6}, "Ga1": {"Vzz_1e21_V_per_m2": 3.58, "asymmetry": 0.11, "Vzz_axis": "along b", "isotope": "69Ga", "quadrupole_coupling_size_MHz": 14.8, "highest_NQR_line_MHz": 7.42}, "Ga2": {"Vzz_1e21_V_per_m2": -2.27, "asymmetry": 0.48, "Vzz_axis": "along a", "isotope": "69Ga", "quadrupole_coupling_size_MHz": 9.38, "highest_NQR_line_MHz": 4.87}}}, "ground_state": {"method": "r²SCAN", "program": "dft", "energy_above_hull_meV_per_atom": 90, "magnetic_order": "none"}, "notes_on_the_results": {"notes": ["By Löwdin's projections, Ga1's p orbital along the axis of Vzz holds 0.60 electrons, and the two across it 0.81 each on average; Ga2's p orbital along the axis of Vzz holds 0.93 electrons, and the two across it 0.75 each on average. These counts move charge from anions to cations, so they compare only between sites with like neighbours, and to about 0.03 electron. In our tests such counts followed large changes of a gradient, but not always those of about 10%.", "At Mg1, Mg2, In1 and In2, a coarser mesh of k-points may change the gradient by up to a quarter, or by 0.04 × 10²¹ V/m² where it is small.", "At Mg2 the asymmetry comes out as 0.20, and 25Mg's coupling and highest NQR line as 0.104 and 0.031 MHz. Only Vzz is given as a value, and it shows only that the gradient is near zero, since in a metal so small a one may be mostly the k-mesh's noise.", "The remaining notes are on the crystal's structure and ground state.", "The crystal's relaxation began in space group Pm with 6 atoms in the primitive cell, and ended within 0.03 Å of the higher symmetry of space group Amm2.", "The crystal lies 90 meV per atom above another structure of this formula, one from Alexandria in space group F-43m."]}, "run_times": {"this_property": ["r²SCAN single point with electric field gradients, 2 runs (6 atoms): 34 s (1,500 k-points) and 61 s (3,042 k-points) on 16 vCPUs (Intel Xeon).", "r²SCAN single point (6 atoms, 672 k-points): 76 s on 4 vCPUs (Intel Xeon).", "Together these used 30 vCPU-minutes."]}}